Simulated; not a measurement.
{"material": "amorphous SiO₂/largely crystalline HfO₂ with an oxide layer of B, at 3.6×10¹⁴ cations/cm²", "family": "thinner and thicker dipole layers between amorphous silica and largely crystalline hafnia", "design": {"dopant": "B", "codopant": null, "share": 50, "cations": 4}, "added_cations_1e14_per_cm2": {"B": 3.63}, "method": "Learned potentials made this structure. NEP89 quenched the two films, and PET-MAD relaxed them, and then, with every mass set to 25 u, melted the middle of the stack at 5000 K, held it at 3200 K for 4.5 ps, cooled it to 1400 K in 9 ps and then to 100 K, and relaxed it. r²SCAN at 500 eV (PAW, Γ point, dipole correction) then relaxed it for up to 12 steps, towards 0.12 eV/Å. Atoms tagged 0 stayed where the potentials put them, and those tagged 2 moved as one body. The undoped stacks' and crystalline oxides' values were calculated beforehand in the DFT code, with the same PAW files. A threshold shift is the vacuum step of a blank, which is the same stack with a layer of HfO₂, less this stack's. The blank's layer has as many cations as this one. What HSE06 adds to the blank is taken from a blank with eight. No cell was tested for whether bonds still join the silica to the hafnia.", "check_against_measurements": "At this dose the method failed its check. With La, Al and Y, mean shifts from the blank were 0.165 V off, where predicting no shift gives 0.166, though the three came out in the measured order. From the stack with no layer, which wasn't the check's zero, they were 0.05 V off. The measured values were interpolated or scaled from other doses, and the other elements and quantities are unchecked at this one. No measured shift was compared for B.", "limits": "There is no silicon channel, gate metal or fixed charge, and the layer was put at the interface by hand. The potentials have no explicit long-range electrostatics. PET-MAD's energies favour large dipoles more than r²SCAN's do, so it probably exaggerates differences between layers. The slab's free faces can set its gap. The melt's height is fixed by an assumed volume for each oxide, which the added thickness mostly repeats.", "note": "This is one small glass. Its step scatters from glass to glass by 0.6 to 1.2 V, depending on the layer, so only the mean of many is a prediction. A state's shares are as the DFT code divides it among the atoms, and another division would give other shares.", "zero_of_the_shifts": "The blank only adds HfO₂ to HfO₂, which should shift nothing, yet its vacuum step lies 0.21 ± 0.05 V from that of the stack with no layer, for an unknown cause. So the zero of these shifts is unsure by about that much, and those from the blank were mostly more negative than the measured ones. This layer's mean shift is negative from the blank and positive from the stack with no layer, so the calculation doesn't show which way it moves a threshold.", "threshold_shift_of_all_cells_V": {"mean": -0.098, "standard_error": 0.08, "cells": 127, "mean_from_the_stack_with_no_layer": 0.111}, "r2SCAN": {"vacuum_step_hafnia_less_silica_eV": -1.443, "slab_gap_eV": 4.442, "highest_filled_state_shares": {"Si": 0.0, "O": 0.96, "Hf": 0.04, "B": 0.0}, "lowest_empty_state_shares": {"Si": 0.0, "O": 0.39, "Hf": 0.61, "B": 0.0}, "threshold_shift_V": -0.377, "largest_force_left_eV_per_angstrom": 0.111, "dopants": {"B": {"effective_coordination_number": 3.2, "oxygen_bond_angstrom": 1.41, "share_of_its_oxygens_on_Si": 0.23, "share_of_its_oxygens_on_Hf": 0.85}}, "Si_O_Si_bridges": 44, "oxygens_on_one_Si": 8, "O_O_bonds": 0}, "structure_from_the_learned_potentials": {"cell_angstrom": [10.5, 10.5, 27.0], "elements": "Si Si Si O O O O O Si O O O O O O O O O Si O Si O O O Si O O O O O Si O Si O O Si Si O Si Si Si O O O Si O O O Si O O Si O Si Si O O O O O O O O Si O O O Si Si O Si Si Hf O O Hf Hf O Hf O O O O O O Hf O Hf O Hf Hf O O Hf Hf O O O O Hf O O Hf O O O O Hf Hf Hf O Hf O O O O O Hf O O O O O Hf O Hf Hf O Hf O O O Hf O Hf O O O O O Hf O O O B O O B O B O B O O", "tags": "1010001100100101101101001010101101011000111101100110110100011001010110001221222122211212222212121222111211211122111121211121212211112222212111211111111111", "positions_angstrom": [[5.754, 9.3, 10.602], [5.356, 6.507, 5.626], [5.516, 1.597, 8.975], [4.18, 5.397, 5.465], [1.628, 4.806, 5.393], [1.114, 8.47, 7.56], [4.852, 2.571, 10.076], [2.046, 3.667, 16.674], [8.049, 5.33, 5.838], [6.78, 2.412, 8.291], [0.265, 2.32, 12.501], [6.089, 2.103, 5.774], [2.906, 4.525, 7.689], [1.89, 0.44, 13.144], [0.042, 10.028, 5.761], [8.727, 2.495, 10.783], [2.815, 2.623, 11.775], [6.75, 5.894, 5.033], [2.691, 5.643, 8.959], [7.214, 9.11, 11.285], [1.043, 8.726, 5.968], [5.478, 8.097, 9.541], [2.514, 9.02, 5.409], [9.442, 9.755, 8.094], [0.829, 2.033, 9.107], [4.476, 9.098, 7.312], [4.681, 9.177, 11.826], [7.927, 3.803, 6.346], [3.183, 9.026, 14.099], [8.487, 1.21, 6.543], [9.391, 3.954, 10.376], [2.419, 2.232, 9.222], [0.017, 8.71, 8.718], [9.399, 4.706, 11.799], [3.513, 2.834, 5.752], [1.912, 9.98, 14.466], [9.831, 1.476, 11.438], [0.571, 7.324, 5.307], [4.574, 1.642, 6.125], [4.758, 7.742, 8.146], [3.331, 3.051, 10.298], [0.306, 0.995, 10.241], [5.795, 0.201, 9.769], [6.93, 0.069, 13.504], [0.358, 5.767, 5.746], [0.254, 3.495, 9.57], [0.81, 8.917, 10.08], [5.62, 6.753, 7.209], [9.351, 6.058, 8.272], [3.905, 4.998, 14.641], [8.744, 4.949, 9.286], [4.083, 9.208, 5.731], [3.323, 4.672, 10.118], [1.114, 7.553, 10.927], [9.804, 0.37, 6.965], [9.586, 7.424, 9.048], [4.896, 7.964, 5.007], [0.142, 5.61, 7.367], [4.504, 1.344, 7.73], [8.711, 8.512, 13.398], [1.445, 6.307, 9.88], [0.369, 1.413, 7.67], [4.37, 0.25, 5.307], [1.832, 2.031, 12.911], [9.456, 5.36, 5.011], [2.382, 7.987, 11.772], [3.315, 7.041, 8.312], [3.638, 8.289, 12.714], [7.948, 9.75, 12.568], [8.207, 6.273, 7.158], [3.06, 4.377, 6.066], [7.349, 2.369, 6.755], [3.53, 2.212, 16.111], [10.093, 5.206, 21.937], [6.596, 8.012, 21.992], [8.413, 5.599, 17.808], [1.347, 9.164, 21.561], [10.095, 10.455, 21.938], [8.344, 3.913, 21.566], [2.133, 0.417, 15.822], [1.345, 7.694, 20.171], [1.343, 5.169, 19.979], [3.094, 5.206, 21.933], [9.156, 0.217, 12.129], [7.77, 4.454, 16.199], [3.095, 1.33, 20.463], [0.546, 9.155, 14.701], [8.347, 9.162, 21.566], [6.592, 2.763, 21.993], [6.594, 1.326, 20.468], [1.344, 3.914, 21.561], [8.342, 2.442, 20.179], [3.122, 1.288, 18.125], [3.096, 6.58, 20.463], [8.591, 4.632, 13.593], [4.853, 10.419, 19.98], [4.81, 3.727, 16.973], [3.096, 8.016, 21.988], [4.85, 5.17, 19.981], [4.845, 3.913, 21.563], [2.965, 6.078, 18.297], [9.699, 4.002, 17.472], [1.513, 10.389, 17.815], [8.346, 7.693, 20.177], [9.857, 3.8, 15.057], [7.904, 7.285, 16.527], [8.344, 5.166, 19.983], [5.865, 4.465, 14.966], [1.307, 4.561, 14.889], [8.567, 0.481, 17.701], [4.847, 7.694, 20.175], [10.093, 1.327, 20.466], [3.04, 9.181, 17.939], [7.415, 2.995, 14.052], [2.214, 2.722, 14.332], [6.577, 6.126, 18.465], [8.344, 10.417, 19.983], [6.771, 1.337, 15.003], [6.594, 5.204, 21.94], [10.288, 1.212, 18.374], [5.07, 2.561, 14.739], [6.649, 0.798, 18.345], [1.343, 10.419, 19.979], [9.358, 8.604, 15.64], [10.098, 8.015, 21.989], [4.856, 10.086, 17.853], [4.848, 9.164, 21.564], [1.343, 2.442, 20.172], [1.15, 5.082, 17.847], [5.657, 6.366, 16.196], [5.027, 0.664, 16.189], [8.084, 10.12, 15.867], [6.596, 6.577, 20.467], [4.845, 2.444, 20.173], [10.094, 6.578, 20.465], [6.595, 10.454, 21.942], [3.096, 10.456, 21.932], [5.93, 8.524, 17.209], [3.093, 2.766, 21.987], [4.195, 6.837, 13.168], [4.763, 5.438, 17.847], [1.008, 6.024, 16.155], [10.095, 2.765, 21.99], [10.114, 6.44, 18.377], [6.475, 7.419, 16.653], [10.139, 9.401, 17.297], [10.324, 7.381, 11.915], [3.39, 5.846, 13.696], [6.851, 5.5, 13.639], [9.602, 7.419, 13.052], [8.418, 2.118, 16.387], [8.961, 3.486, 16.295], [2.065, 5.653, 13.393], [9.594, 6.488, 14.045]]}, "structure_after_r2SCAN": {"cell_angstrom": [10.5, 10.5, 27.0], "elements": "Si Si Si O O O O O Si O O O O O O O O O Si O Si O O O Si O O O O O Si O Si O O Si Si O Si Si Si O O O Si O O O Si O O Si O Si Si O O O O O O O O Si O O O Si Si O Si Si Hf O O Hf Hf O Hf O O O O O O Hf O Hf O Hf Hf O O Hf Hf O O O O Hf O O Hf O O O O Hf Hf Hf O Hf O O O O O Hf O O O O O Hf O Hf Hf O Hf O O O Hf O Hf O O O O O Hf O O O B O O B O B O B O O", "tags": "1010001100100101101101001010101101011000111101100110110100011001010110001221222122211212222212121222111211211122111121211121212211112222212111211111111111", "positions_angstrom": [[5.928, 9.276, 10.513], [5.356, 6.507, 5.626], [5.554, 1.562, 8.95], [4.18, 5.397, 5.465], [1.628, 4.806, 5.393], [1.114, 8.47, 7.56], [4.931, 2.519, 10.079], [2.663, 3.587, 16.558], [8.049, 5.33, 5.838], [6.78, 2.412, 8.291], [0.492, 2.127, 12.584], [6.089, 2.103, 5.774], [2.906, 4.525, 7.689], [2.326, 0.312, 12.994], [0.042, 10.028, 5.761], [8.95, 2.506, 10.839], [2.906, 2.635, 11.691], [6.75, 5.894, 5.033], [2.738, 5.626, 8.943], [7.399, 9.058, 11.169], [1.043, 8.726, 5.968], [5.556, 8.066, 9.5], [2.514, 9.02, 5.409], [9.442, 9.755, 8.094], [0.942, 2.041, 9.051], [4.476, 9.098, 7.312], [4.877, 9.202, 11.741], [7.927, 3.803, 6.346], [3.5, 8.803, 13.985], [8.487, 1.21, 6.543], [9.581, 3.964, 10.375], [2.528, 2.26, 9.131], [0.017, 8.71, 8.718], [9.778, 4.682, 11.798], [3.513, 2.834, 5.752], [2.306, 9.851, 14.311], [10.043, 1.44, 11.434], [0.571, 7.324, 5.307], [4.574, 1.642, 6.125], [4.758, 7.742, 8.146], [3.427, 3.06, 10.23], [0.503, 1.01, 10.215], [5.939, 0.166, 9.68], [7.186, 0.013, 13.408], [0.358, 5.767, 5.746], [0.38, 3.509, 9.487], [0.879, 8.899, 10.046], [5.62, 6.753, 7.209], [9.351, 6.058, 8.272], [4.332, 4.896, 14.353], [8.827, 4.943, 9.334], [4.083, 9.208, 5.731], [3.445, 4.68, 10.076], [1.272, 7.538, 10.856], [9.804, 0.37, 6.965], [9.588, 7.426, 9.044], [4.896, 7.964, 5.007], [0.142, 5.61, 7.367], [4.504, 1.344, 7.73], [8.915, 8.462, 13.304], [1.485, 6.259, 9.838], [0.369, 1.413, 7.67], [4.37, 0.25, 5.307], [2.096, 1.894, 12.853], [9.456, 5.36, 5.011], [2.606, 7.944, 11.616], [3.315, 7.041, 8.312], [3.898, 8.183, 12.533], [8.16, 9.675, 12.449], [8.207, 6.273, 7.158], [3.06, 4.377, 6.066], [7.349, 2.369, 6.755], [4.015, 2.067, 15.966], [10.707, 5.095, 21.785], [7.21, 7.902, 21.841], [9.016, 5.528, 17.654], [1.961, 9.053, 21.41], [10.709, 10.345, 21.786], [8.958, 3.802, 21.414], [2.612, 0.244, 15.676], [1.959, 7.583, 20.019], [1.957, 5.059, 19.827], [3.708, 5.095, 21.781], [9.367, 0.124, 12.0], [8.412, 4.437, 16.006], [3.709, 1.219, 20.311], [0.889, 9.114, 14.468], [8.961, 9.052, 21.414], [7.206, 2.652, 21.842], [7.208, 1.216, 20.316], [1.958, 3.803, 21.409], [8.956, 2.332, 20.028], [3.687, 1.149, 17.971], [3.71, 6.469, 20.311], [9.039, 4.617, 13.624], [5.467, 10.308, 19.828], [5.391, 3.623, 16.774], [3.71, 7.905, 21.836], [5.464, 5.059, 19.829], [5.459, 3.803, 21.411], [3.583, 5.981, 18.156], [10.313, 3.935, 17.335], [2.052, 10.236, 17.677], [8.96, 7.582, 20.025], [10.454, 3.727, 14.931], [8.403, 7.208, 16.408], [8.958, 5.056, 19.831], [6.275, 4.358, 14.796], [1.902, 4.461, 14.744], [9.146, 0.451, 17.534], [5.462, 7.583, 20.023], [10.707, 1.217, 20.314], [3.604, 9.061, 17.813], [7.844, 2.955, 13.993], [2.616, 2.541, 14.253], [7.172, 6.016, 18.31], [8.958, 10.307, 19.831], [7.22, 1.26, 14.911], [7.208, 5.093, 21.788], [10.902, 1.1, 18.227], [5.48, 2.442, 14.564], [7.236, 0.713, 18.191], [1.957, 10.308, 19.827], [9.772, 8.543, 15.488], [10.712, 7.904, 21.837], [5.399, 9.98, 17.722], [5.463, 9.053, 21.412], [1.957, 2.332, 20.02], [1.76, 5.018, 17.694], [6.166, 6.242, 16.059], [5.551, 0.571, 16.066], [8.551, 10.097, 15.724], [7.21, 6.466, 20.315], [5.46, 2.334, 20.022], [10.708, 6.468, 20.313], [7.209, 10.343, 21.79], [3.71, 10.346, 21.78], [6.424, 8.405, 17.057], [3.707, 2.655, 21.835], [4.551, 6.73, 12.829], [5.36, 5.302, 17.719], [1.635, 5.937, 15.993], [10.709, 2.654, 21.838], [10.716, 6.368, 18.218], [6.984, 7.303, 16.515], [10.653, 9.319, 17.111], [10.523, 7.335, 11.862], [3.795, 5.729, 13.393], [7.291, 5.458, 13.557], [9.843, 7.413, 13.005], [9.002, 2.083, 16.267], [9.576, 3.429, 16.152], [2.463, 5.521, 13.149], [9.946, 6.559, 14.065]]}, "run_times": ["melt and quench of 2 cells with the learned potential PET-MAD, 64 runs (154 atoms): 2,157 to 5,452 s each on 4 vCPUs (AMD EPYC, Intel Xeon).", "r²SCAN relaxation, 128 runs (154 atoms): 102 to 802 s each on 16 vCPUs (AMD EPYC, Intel Xeon).", "HSE06 single point, 4 runs (154 atoms): 323 to 417 s each on 16 vCPUs (AMD EPYC)."]}